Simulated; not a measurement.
{"formula": "BaCr(PO4)2", "space_group": "C2/m", "property": "effective masses", "method": {"name": "r²SCAN+U without spin–orbit coupling or phonons, as the bare bands' conductivity masses, averaged over each edge's carriers at 300 K", "program": "The DFT code and BoltzTraP2 26.3.1"}, "notes": ["A carrier's mass is the harmonic mean over directions.", "The distance to the next band is the least at one k-point, among the states within 0.1 eV of the edge.", "A density-of-states mass is that of one band with both spins which would hold as many carriers.", "The moments are held in their order, which a real crystal may have lost at 300 K. Another order, even of nearly the same energy, can halve or double a heavy mass.", "These masses can depend strongly on the U, and with the same U two codes differed by a quarter in one of our tests. Real carriers in such a crystal may hop as small polarons, which are left out.", "Coordinates of k are in the reciprocal axes of the conventional cell.", "The remaining notes are on the crystal's structure and ground state.", "r²SCAN+U can choose the wrong magnetic order, or give one to a crystal that really has none."], "caution": "Some of these results are doubtful; see the notes after them.", "structure": {"cell": {"a": 7.968, "b": 5.172, "c": 7.744, "beta": 95.67}, "sites": [["Ba", "2a", 0, 0, 0], ["Cr", "2c", 0, 0, 0.5], ["P", "4i", 0.373, 0, 0.7012], ["O", "4i", 0.2302, 0, 0.5504], ["O", "4i", 0.3167, 0, 0.8822], ["O", "8j", 0.0194, 0.2556, 0.3201]], "relaxed_in": "r²SCAN+U (U = 1 eV on Cr)", "starting_structure": "a calculated one, made by putting other elements into a structure from the Materials Project or the Crystallography Open Database and relaxing it with the learned potential PET-OMat"}, "values": {"electron_mass_mₑ": 1.4, "electron_masses_by_direction_mₑ": {"along a": 0.51, "along b": 4.7, "normal to the ab plane": 44}, "electron_density_of_states_mass_mₑ": 2.0, "effective_density_of_conduction_states_at_300_K_per_cm3": 7.2e+19, "conduction_bottom_at": "Γ", "distance_to_the_next_conduction_band_of_its_spin_eV": 3.02, "distance_to_the_conduction_bottom_of_the_other_spin_eV": 2.32, "hole_mass_mₑ": 3.5, "hole_masses_by_direction_mₑ": {"along b": 2.2, "along c": 2.7, "normal to the bc plane": 23}, "hole_density_of_states_mass_mₑ": 4.4, "effective_density_of_valence_states_at_300_K_per_cm3": 2.3e+20, "valence_top_at": "near k = (0.04, 0.47, 0.5)", "distance_to_the_next_valence_band_of_its_spin_eV": 0.27, "distance_to_the_valence_top_of_the_other_spin_eV": 0.43}, "ground_state": {"method": "r²SCAN+U", "program": "dft", "energy_above_hull_meV_per_atom": 7, "magnetic_order": "ferromagnetic", "kind_of_order_is_decided_in_this_method": false}, "notes_on_the_results": {"notes": ["The gap of these bands, 0.18 eV, is well under HSE06's, 1.83, but HSE06 can overstate the gaps of such compounds, so either may be the nearer.", "The real crystal may be a metal, without these band edges.", "The remaining notes are on the crystal's structure and ground state.", "The magnetic order is undecided, since the lowest states are too close to rank with confidence.", "In our tests on oxides of tetravalent or pentavalent Cr, so narrow a gap in r²SCAN with a U was typically a quarter of HSE06's. So it may be several times too narrow, though the only one that we could set against measurement was too wide."], "on_the_method": {"known_error": "We have no test on magnets or on bands as narrow as its holes', whose masses depend strongly on the functional and the U, and whose real carriers often hop as small polarons."}}, "run_times": {"this_property": ["r²SCAN+U single point with band energies, 6 runs (12 atoms, 256 k-points, spin-polarised): from 13 s (bands at 105 k-points) to 35 s (bands at 320 k-points) on 16 vCPUs (AMD EPYC), summing to 2.0 min.", "BoltzTraP2, band interpolation and Boltzmann transport (12 atoms, 4 bands, 632 irreducible k-points): 7 s on 4 vCPUs (Intel Xeon).", "Together these used 33 vCPU-minutes."]}}